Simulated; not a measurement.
{"formula": "Ba2ScPt4Ga3", "space_group": "P-4m2", "property": "electric field gradients and quadrupole couplings", "method": {"name": "r²SCAN", "program": "dft", "known_error": "These runs use's own PAW data, which differ from the ground state's."}, "notes": ["The gradients are for atoms at rest. Vzz is the tensor's principal value of largest size. A coupling is the size of eQVzz/h, for the isotope's tabulated quadrupole moment Q (Stone, IAEA, INDC(NDS)-0833, 2021). A site's number counts its element's sites in the structure's order.", "Spin–orbit coupling is left out, which can move the gradients at and beside Pt. In our tests it moved some heavy elements' by next to nothing, and Bi's in Bi₂Se₃ by over half."], "caution": "Some of these results are doubtful; see the notes after them.", "structure": {"cell": {"a": 4.436, "c": 10.995}, "sites": [["Ba", "2g", 0, 0.5, 0.263], ["Sc", "1a", 0, 0, 0], ["Pt", "1c", 0.5, 0.5, 0.5], ["Pt", "1d", 0, 0, 0.5], ["Pt", "2g", 0, 0.5, 0.8615], ["Ga", "1b", 0.5, 0.5, 0], ["Ga", "2g", 0, 0.5, 0.6151]], "relaxed_in": "r²SCAN", "starting_structure": "a calculated one from the Alexandria database"}, "values": {"sites": {"Ba": {"Vzz_1e21_V_per_m2": -3.13, "asymmetry": 0.11, "isotope": "137Ba", "quadrupole_coupling_size_MHz": 17.9, "highest_NQR_line_MHz": 8.95}, "Sc": {"Vzz_1e21_V_per_m2": 2.51, "asymmetry": 0.0, "isotope": "45Sc", "quadrupole_coupling_size_MHz": 13.3, "highest_NQR_line_MHz": 2.86}, "Pt1": {"Vzz_1e21_V_per_m2": 20.3, "asymmetry": 0.0, "Vzz_axis": "along c"}, "Pt2": {"Vzz_1e21_V_per_m2": 19.1, "asymmetry": 0.0, "Vzz_axis": "along c"}, "Pt3": {"Vzz_1e21_V_per_m2": 32.3, "asymmetry": 0.56, "Vzz_axis": "at right angles to c"}, "Ga1": {"Vzz_1e21_V_per_m2": null}, "Ga2": {"Vzz_1e21_V_per_m2": -3.35, "asymmetry": 0.05, "isotope": "69Ga", "quadrupole_coupling_size_MHz": 13.8, "highest_NQR_line_MHz": 6.92}}}, "ground_state": {"method": "r²SCAN", "program": "dft", "energy_above_hull_meV_per_atom": 79, "magnetic_order": "none"}, "notes_on_the_results": {"notes": ["In 10²¹ V/m², Vzz comes out as −0.07 (asymmetry 0.00) at Ga1. That isn't given as a value, since it changes much with the k-points.", "By Löwdin's projections in the DFT code, Pt1's d orbitals hold 9.04 electrons, and dxy + dx²−y² − (dxz + dyz)/2 − dz² is −0.08, with z along the axis of Vzz; Pt2's d orbitals hold 9.05 electrons, and dxy + dx²−y² − (dxz + dyz)/2 − dz² is −0.09, with z along the axis of Vzz; Pt3's d orbitals hold 9.04 electrons, and dxy + dx²−y² − (dxz + dyz)/2 − dz² is 0.00, with z along the axis of Vzz. These counts move charge from anions to cations, so they compare only between sites with like neighbours, and to about 0.03 electron. A positive imbalance makes Vzz more positive, but uneven p orbitals, which aren't counted, often outweigh it.", "The gradient at Pt1, Pt2 and Pt3 is what is left of large parts that cancel.", "At Ba, Sc and Ga2, a coarser mesh of k-points may change the gradient by up to a quarter, or by 0.04 × 10²¹ V/m² where it is small.", "We haven't compared a gradient at Pt1, Pt2 and Pt3 with measurement, so the known error doesn't cover it."]}, "run_times": {"this_property": ["r²SCAN single point with electric field gradients (10 atoms, 1,960 k-points): 3.4 min on 4 vCPUs (Intel Xeon).", "r²SCAN single point with electric field gradients on a coarser k-mesh as a check (10 atoms, 784 k-points): 37 s on 4 vCPUs (Intel Xeon).", "r²SCAN single point (10 atoms, 384 k-points): 43 s on 4 vCPUs (Intel Xeon).", "Together these used 19 vCPU-minutes."]}}